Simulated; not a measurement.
{"formula": "Sr2MgAu3As4", "space_group": "P-4m2", "property": "plasma frequency and Fermi velocity", "method": {"name": "r²SCAN", "program": "The DFT code and BoltzTraP2 26.3.1", "known_error": "In our tests on 28 metals, its plasma frequencies missed the measured ones by 13% in the median and were mostly too high, most of all in the magnets Fe and FeSn, at 1.7 and 2.6 times the measured."}, "notes": ["BoltzTraP2 interpolated the bands from 105 irreducible k-points. The sums over the Fermi surface are at 300 K, without spin–orbit coupling. The plasma frequency is Drude's, unscreened. All electrons are taken to have one mean free path λ, which isn't calculated. Correlations that make electrons heavier are left out."], "values": {"plasma_frequency_eV": 3.97, "rms_fermi_velocity_1e5_m_per_s": 9.69, "resistivity_times_mean_free_path_1e-16_ohm_m2": 30.7, "lowest_plasma_frequency_eV": 1.71, "highest_plasma_frequency_eV": 4.71, "resistivity_times_mean_free_path_along_best_axis_1e-16_ohm_m2": 21.8, "resistivity_times_mean_free_path_along_worst_axis_1e-16_ohm_m2": 170}, "structure": {"cell": {"a": 4.491, "c": 11.09}, "sites": [["Sr", "2g", 0, 0.5, 0.2616], ["Mg", "1a", 0, 0, 0], ["Au", "1b", 0.5, 0.5, 0], ["Au", "2g", 0, 0.5, 0.6322], ["As", "1c", 0.5, 0.5, 0.5], ["As", "1d", 0, 0, 0.5], ["As", "2g", 0, 0.5, 0.8619]], "relaxed_in": "r²SCAN", "starting_structure": "a calculated one from the Alexandria database"}, "ground_state": {"method": "r²SCAN", "program": "dft", "energy_above_hull_meV_per_atom": 107, "magnetic_order": "none"}, "notes_on_the_results": {"notes": ["The plasma frequency is 4.71 eV in the ab plane and 1.71 along c, with a root mean square of 3.97. On their own k-mesh, these sums have 0.14 states per eV and atom at the Fermi level.", "The resistivity times λ is 21.8 × 10⁻¹⁶ Ω m² in the ab plane and 170 along c, with a harmonic mean of 30.7."]}, "run_times": {"this_property": ["r²SCAN single point with band energies (10 atoms, 196 k-points, bands at 50 k-points): 20 s on 4 vCPUs (AMD EPYC).", "r²SCAN single point with band energies, 2 runs (10 atoms, 196 k-points): 22 s (bands at 105 k-points) and 57 s (bands at 320 k-points) on 16 vCPUs (Intel Xeon).", "BoltzTraP2, band interpolation and Boltzmann transport, 2 runs (10 atoms, 5 bands): 6 s (50 irreducible k-points) and 6 s (105 irreducible k-points) on 4 vCPUs (Intel Xeon).", "Together these used 23 vCPU-minutes."]}}